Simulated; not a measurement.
{"formula": "IrPdAl2", "space_group": "P4/mmm", "property": "optical response and colour of a metal", "method": {"name": "r²SCAN", "program": "dft", "known_error": "In our tests on 21 metals, its reflectance near 633 nm missed the measured one by 4 percentage points in the median, but by 19 to 28 in copper, TiN and AuAl₂, and in an earlier test by 38 in VN."}, "notes": ["The spectrum is that of independent particles, without local fields or spin–orbit coupling. The free electrons' damping isn't calculated, but taken as 0.1 eV. The transitions between bands are smeared by 0.1 eV, and their lifetimes, which would smooth peaks and dips, are left out.", "A reflectance is a flat surface's at normal incidence, and the colour is that of its mirror reflection in daylight. They and ε are means over polarisations. The film is free-standing and has that mean ε, and the sunlight is AM1.5G. The sphere is far smaller than the wavelength, and a value for a range is a mean over photon energy. The dip is the lowest clear local minimum from 390 to 750 nm, and its place is only rough.", "The lowest plasmon is taken as the first energy at which ε₁ rises through zero with an ε₂ under 2, or under 5 if that zero is sharp. The strongest peak of energy loss can lie far higher. Over 8 eV ε₁ often grazes zero, so the plasmon can be many eV wide, and another zero could have counted. Its energy hasn't been tested against measurement."], "structure": {"cell": {"a": 4.336, "c": 2.938}, "sites": [["Ir", "1a", 0, 0, 0], ["Pd", "1c", 0.5, 0.5, 0], ["Al", "2e", 0, 0.5, 0.5]], "relaxed_in": "r²SCAN", "starting_structure": "a calculated one from the Alexandria database"}, "values": {"unscreened_plasma_energy_of_free_electrons_eV": 6.66, "least_unscreened_plasma_energy_over_polarisations_eV": 5.29, "polarisation_of_plasmon_and_onset": "across c", "lowest_plasmon_eV": 20.03, "interband_onset_eV": null, "reflectance_percent": {"450 nm": 33, "550 nm": 47, "633 nm": 56, "650 nm": 58}, "permittivity_at_633_nm": {"ε1": -4.3, "ε2": 7.2}, "dip_in_reflectance": {"wavelength_nm": 420, "reflectance_percent": 32}, "interband_ε2": {"0.5 eV": 24, "0.75 eV": 33, "1 eV": 19, "1.25 eV": 13, "1.5 eV": 9.1, "2 eV": 6.7, "3 eV": 7.5, "5 eV": 6.7}, "plasmonic_quality_−ε1/ε2_at_633_nm": 0.6, "colour_CIELAB": {"L*": 74, "a*": 3, "b*": 16, "C*": 16}, "sunlight_absorbed_by_an_opaque_piece_percent": 37, "daylight_through_a_10_nm_film_percent": 49, "width_of_hyperbolic_range_eV": 0.0, "absorption_of_a_small_sphere_in_water_um2_per_um3": {"400 to 700 nm": 26, "700 to 1350 nm": 6.1}, "mean_interband_ε2_from_800_to_2500_nm": 20}, "ground_state": {"method": "r²SCAN", "program": "dft", "energy_above_hull_meV_per_atom": 50, "magnetic_order": "none"}, "notes_on_the_results": {"notes": ["The free electrons' plasma energy is 6.66 eV (7.2 across c and 5.3 along c). The plasmon is given for light polarised across c, where the crystal conducts best. That polarisation's ε₁ first rises through zero at 2.64 eV, but with an ε₂ of 6.1 that is too damped to count as a plasmon. The lowest zero that is sharp, or has little loss, is the plasmon at 20.03 eV.", "Up to 8 eV, the mean ε₂ of the transitions between bands has local peaks of 33 at 0.7 eV, 9.2 at 3.3 eV and 7.9 at 6.6 eV. For light polarised across c, the ε₂ of the transitions between bands is already over 1 at 0.3 eV, the lowest energy that is looked at, so no onset is given. A clear window, in which it stays under 1 just above the plasmon, is looked for only where the plasmon lies under 5 eV.", "At 633 nm, by axis, ε is −8.0 + 6.6i across c and 3.0 + 8.4i along c. Depending on the polarisation, it reflects 68% across c and 34% along c, a contrast of 34 points.", "Between 0.5 and 5 eV, a small sphere of it in water absorbs with its most prominent peak at 2.38 eV, where its cross-section for each volume is 32 μm² per μm³ and ε is −2.5 + 6.0i for the polarisation that absorbs most. By 5 eV that cross-section has risen further, to 52. The sphere's plasmon needs ε₁ near −3.5 and a small ε₂.", "From 1.76 eV to 2.63 eV, ε₁ is negative for one polarisation and positive for another. But to count as hyperbolic it has to be larger in size than ε₂ in both, and no such range is 0.05 eV wide. Within that stretch it comes nearest at 2.31 eV, where ε is −3.4 + 6.1i across c and 5.5 + 9.9i along c."]}, "run_times": {"this_property": ["r²SCAN single point with independent-particle optics (4 atoms, 980 k-points, 490-point k-mesh for the optics, 50 bands, k·p interpolation between the k-points): 25 s on 4 vCPUs (AMD EPYC)."]}}